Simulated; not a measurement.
{"formula": "C2H14N2Nd2O16S4", "space_group": "P2_1/c", "property": "orbital make-up of the electronic states", "method": {"name": "r²SCAN+rVV10, with Löwdin's projections of the states", "program": "our DFT code", "known_error": "In our tests on 61 crystals, our DFT code and VASP agreed within 0.05 eV on a centre and 1 point on a share nine times in ten, but another choice of orbitals often changes a share by 10 to 60% of itself, and typically moves a centre by 0.1 eV, or by 0.3 for an early metal's d and 0.7 for a metal's p."}, "notes": ["Our DFT code projects the states on free atoms' orbitals, made orthogonal by Löwdin's method, and our own script averages over energy, so counts and shares are approximate.", "A shell's centre is the mean energy of the middle 80% of its filled states, over all its element's atoms, and its marks are the means around their 10% and 90% points. Its count includes its share of the bonds, so a formally empty shell has one too.", "What a shell has below the lowest energy that is counted, as in the 2s bands of N, O and F, is left out, so its count can be short.", "Energies are from the valence-band top, and states are counted down to −12 eV. A shell may have gaps between its marks, so its centre is a mean and needn't be a level. Weight in a distant band can pull a mark far out, and the centre too.", "The shares of the highest filled and the lowest empty state are means over any states that are degenerate with them. Those within 0.3 eV can differ, since a flatter band nearby can outweigh that state.", "The rest of the states lies in shells that aren't named, such as most elements' outer s, or in no orbital, as between the atoms. Most metals' empty p shells aren't projected on, so their neighbours' counts and shares take in part of that weight.", "The d shell of Nd is wide enough to take in part of the neighbours' states, so its weight in the filled states can be too high.", "The remaining notes are on the crystal's structure and ground state.", "Nd is calculated as trivalent, with its 4f electrons held in the core, so their moment and levels are left out. Its PAW file is pslibrary's, regenerated with an added f projector that was set by agreement with VASP.", "The gap in r²SCAN+rVV10 is usually too narrow, but the 4f levels that are left out, above all Pr's and Tb's, can really lie inside a wide gap, and make the real one narrower still."], "values": {"filled_shells": {"N 2p": {"electrons_per_atom": 3.9, "centre_eV": -7.46, "lower_mark_eV": -9.4, "upper_mark_eV": -4.6}, "H 1s": {"electrons_per_atom": 0.5, "centre_eV": -6.68, "lower_mark_eV": -9.7, "upper_mark_eV": -3.5}, "Nd 5d": {"electrons_per_atom": 1.2, "centre_eV": -4.17, "lower_mark_eV": -7.9, "upper_mark_eV": -1.4}, "C 2p": {"electrons_per_atom": 2.9, "centre_eV": -5.51, "lower_mark_eV": -9.0, "upper_mark_eV": -3.2}, "S 3p": {"electrons_per_atom": 1.6, "centre_eV": -5.54, "lower_mark_eV": -6.9, "upper_mark_eV": -0.8}, "O 2p": {"electrons_per_atom": 4.9, "centre_eV": -3.19, "lower_mark_eV": -7.1, "upper_mark_eV": -0.7}}, "shares_within_0.3_eV_of_the_valence_band_top_percent": {"O 2p": 59, "S 3p": 20, "Nd 5d": 2, "the rest": 18}, "shares_within_0.3_eV_of_the_conduction_band_bottom_percent": {"Nd 5d": 45, "S 3p": 25, "O 2p": 9, "H 1s": 2, "C 2p": 1, "the rest": 18}, "shares_of_the_highest_filled_state_percent": {"O 2p": 60, "S 3p": 21, "Nd 5d": 2, "the rest": 17}, "shares_of_the_lowest_empty_state_percent": {"Nd 5d": 47, "S 3p": 24, "O 2p": 8, "H 1s": 2, "C 2p": 1, "the rest": 18}}, "structure": {"cell": {"a": 9.023, "b": 6.913, "c": 13.046, "beta": 92.35}, "sites": [["N", "4e", 0.1348, 0.0446, 0.3964], ["H", "4e", 0.0643, 0.7002, 0.9761], ["H", "4e", 0.0584, 0.0451, 0.3348], ["H", "4e", 0.1003, 0.1214, 0.1498], ["H", "4e", 0.1541, 0.5211, 0.0533], ["H", "4e", 0.1627, 0.1885, 0.409], ["H", "4e", 0.1731, 0.0535, 0.0462], ["H", "4e", 0.2266, 0.532, 0.8755], ["Nd", "4e", 0.4337, 0.2261, 0.1783], ["C", "4e", 0.0743, 0.5449, 0.9894], ["S", "4e", 0.1806, 0.5548, 0.3185], ["S", "4e", 0.4576, 0.7096, 0.0828], ["O", "4e", 0.0506, 0.659, 0.2734], ["O", "4e", 0.1392, 0.0458, 0.9127], ["O", "4e", 0.1937, 0.1061, 0.1147], ["O", "4e", 0.2331, 0.0879, 0.7431], ["O", "4e", 0.3002, 0.6986, 0.3426], ["O", "4e", 0.4283, 0.2427, 0.4967], ["O", "4e", 0.4692, 0.0523, 0.3448], ["O", "4e", 0.4706, 0.6166, 0.6563]], "relaxed_in": "r²SCAN+rVV10", "starting_structure": "a measured one from the Crystallography Open Database"}, "ground_state": {"method": "r²SCAN+rVV10", "program": "our DFT code", "energy_above_hull_meV_per_atom": 68, "magnetic_order_without_4f_moments": "none"}, "run_times": {"this_property": ["Our DFT code, r²SCAN+rVV10 single point with density of states (80 atoms, 36 k-points, 240-point k-mesh for the density of states): 5.1 min on 16 vCPUs (AMD EPYC)."]}}